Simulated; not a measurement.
{"formula": "Nb4FeGe", "space_group": "P4/mcc", "property": "plasma frequency and Fermi velocity", "method": {"name": "r²SCAN", "program": "The DFT code and BoltzTraP2 26.3.1", "known_error": "In our tests on 28 metals, its plasma frequencies missed the measured ones by 13% in the median and were mostly too high, most of all in the magnets Fe and FeSn, at 1.7 and 2.6 times the measured."}, "notes": ["BoltzTraP2 interpolated the bands from 4464 irreducible k-points. The sums over the Fermi surface are at 300 K, without spin–orbit coupling. The plasma frequency is Drude's, unscreened. All electrons are taken to have one mean free path λ, which isn't calculated. Correlations that make electrons heavier are left out.", "These are the figures of the magnetic order that is given, and can change much with that order.", "The remaining notes are on the crystal's structure and ground state.", "r²SCAN puts the magnetic metals Cr, Fe and Co too low in energy beside many of their compounds, so one that has been made can seem unstable, most of all where that element is among its competing phases.", "r²SCAN can give a metal moments that are too large, or that the real one lacks, and can choose the wrong order."], "structure": {"cell": {"a": 6.274, "c": 5.044}, "sites": [["Nb", "8m", 0.1486, 0.3326, 0], ["Fe", "2a", 0, 0, 0.25], ["Ge", "2c", 0.5, 0.5, 0.25]], "relaxed_in": "r²SCAN", "starting_structure": "a calculated one, made by putting other elements into a structure from the Materials Project or the Crystallography Open Database and relaxing it with the learned potential PET-OMat"}, "values": {"plasma_frequency_eV": 1.83, "rms_fermi_velocity_1e5_m_per_s": 1.65, "resistivity_times_mean_free_path_1e-16_ohm_m2": 26.8, "lowest_plasma_frequency_eV": 1.71, "highest_plasma_frequency_eV": 2.03, "resistivity_times_mean_free_path_along_best_axis_1e-16_ohm_m2": 25.2, "resistivity_times_mean_free_path_along_worst_axis_1e-16_ohm_m2": 27.6}, "ground_state": {"method": "r²SCAN", "program": "dft", "energy_above_hull_meV_per_atom": 91, "magnetic_order": "antiferromagnetic"}, "notes_on_the_results": {"notes": ["The plasma frequency is 1.71 eV in the ab plane and 2.03 along c, with a root mean square of 1.83. On their own k-mesh, these sums have 0.78 states per eV and atom at the Fermi level.", "The resistivity times λ is 27.6 × 10⁻¹⁶ Ω m² in the ab plane and 25.2 along c, with a harmonic mean of 26.8."]}, "run_times": {"this_property": ["r²SCAN single point with band energies, 29 runs (24 atoms, 216 k-points, spin-polarised): from 63 s (bands at 327 k-points) to 6.2 min (bands at 320 k-points) on 16 vCPUs, summing to 64 min.", "BoltzTraP2, band interpolation and Boltzmann transport, 5 runs (24 atoms): from 6 s (30 bands, 42 irreducible k-points) to 28 s (32 bands, 1,639 irreducible k-points) on 4 vCPUs (AMD EPYC), summing to 59 s.", "BoltzTraP2, band interpolation and Boltzmann transport (24 atoms, 32 bands, 4,464 irreducible k-points): 73 s on 32 vCPUs (Intel Xeon).", "Together these used 18 vCPU-hours."]}}